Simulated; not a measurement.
{"formula": "HfZrO", "space_group": "P2_1/c", "property": "surface energy and work function", "of": {"face": "(0 1 0)", "termination": "half a plane of O, with HfZr at 0.90 Å beneath it as cut"}, "method": {"name": "r²SCAN on a slab", "program": "dft", "known_error": "In our r²SCAN tests, work functions were 0.2 eV too low on average and up to 0.7 (37 faces of 16 crystals), and five elements' mean surface energies within 21% of measurement; compounds' are untested."}, "notes": ["The surface stress is rough: in our test on one face of a metal, it went from 0.8 to 1.9 N/m with the mesh and the thickness.", "The cut leaves half of one plane on each side, and a face that ends in a whole plane can have very different values.", "The slab is bare and stoichiometric. A learned potential (PET-OMat) chose its cut and starting positions, from which r²SCAN relaxed it. A reconstruction may have been missed, and no other thickness was tried.", "The values leave out spin–orbit coupling."], "values": {"surface_energy_J_per_m2": 1.92, "work_function_eV": 3.84, "tensile_surface_stress_averaged_over_directions_N_per_m": 0.5, "outer_atoms_move_out_from_slab_middle_A": {"O": -0.16}}, "structure": {"cell": {"a": 6.029, "b": 5.729, "c": 6.027, "beta": 116.17}, "sites": [["Hf", "4e", 0.1298, 0.1611, 0.3695], ["Zr", "4e", 0.3687, 0.6588, 0.631], ["O", "4e", 0.244, 0.0021, 0.7456]], "relaxed_in": "r²SCAN", "starting_structure": "a calculated one from the Alexandria database", "slab": {"atoms": 24, "thickness_A": 11.5, "surface_cell": {"a": 6.03, "b": 6.03, "gamma": 116.2}}}, "ground_state": {"method": "r²SCAN", "program": "dft", "energy_above_hull_meV_per_atom": 37, "magnetic_order": "none"}, "notes_on_the_results": {"notes": ["The cut breaks 18.4 Hf–Zr (3.05 to 3.29 Å), 12.3 Zr–O (2.30 to 2.32 Å), 9.2 Hf–Hf (3.24 to 3.28 Å), 9.2 Zr–Zr (3.24 to 3.28 Å) and 6.1 Hf–O (2.25 Å) bonds per nm², for the two new faces together.", "Another cut of this face gives 2.09 J/m², as the mean of its two sides.", "Another cut of this face gives 1.92 J/m².", "The remaining notes are on the crystal's structure and ground state.", "Another structure of this formula, one from Alexandria in space group P2_1/c too but with its atoms arranged differently, lies 14 meV per atom below the crystal."]}, "run_times": {"this_property": ["The learned potential PET-OMat, first guess at the structure, which DFT may not use (12 atoms): 8 s on 4 vCPUs (AMD EPYC).", "The learned potential PET-OMat, screening and relaxations of candidate slabs, 3 runs (at most 112 atoms): from 40 s (1 face) to 4.3 min (15 faces) on 16 vCPUs, summing to 5.8 min.", "r²SCAN relaxation in a fixed cell, 5 runs (cell with vacuum): from 33 s (24 atoms, 42 k-points, 5 steps) to 3.3 min (84 atoms, 12 k-points, 6 steps) on 16 vCPUs (Intel Xeon), summing to 7.0 min.", "r²SCAN single point, 8 runs: from 39 s (12 atoms, 1,080 k-points) to 4.4 min (84 atoms, 30 k-points, cell with vacuum) on 16 vCPUs (Intel Xeon), summing to 11 min.", "Together these used 6.2 vCPU-hours.", "These runs were for 5 cuts of its faces together."]}}